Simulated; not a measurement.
{"formula": "C6H18I2N2", "space_group": "P2_1/c", "property": "refractive index and optical absorption", "method": {"name": "r²SCAN+rVV10 by independent particles, moved to HSE06's gap, without excitons, local fields, phonons or spin–orbit coupling", "program": "dft", "known_error": "In our tests on three crystals of molecules or rare-gas atoms the refractive index was 6 to 9% too high, partly because their relaxed cells are denser than the measured ones."}, "notes": ["If p, d or f levels of I form a band edge, spin–orbit coupling mixes them, which can brighten a weak or forbidden transition, though not one that parity forbids, and can shrink the spread between polarisations.", "The onsets rest on HSE06's gap, which is too narrow in such crystals, and leave out excitons, which lower a real edge and so take back much of that error, or reverse it. In our two tests, that gap lay 0.3 and 0.4 eV above the measured edge of absorption.", "The remaining notes are on the crystal's structure and ground state.", "In a crystal of molecules, the gap in r²SCAN+rVV10 was typically 35 to 45% narrower than by G₀W₀ in our tests.", "With spin–orbit coupling a gap in r²SCAN+rVV10 is usually too narrow, so it needn't be nearer the real one than the gap without."], "caution": "Some of these results are doubtful; see the notes after them.", "structure": {"cell": {"a": 4.779, "b": 12.565, "c": 9.756, "beta": 90.5}, "sites": [["C", "4e", 0.0291, 0.0581, 0.3192], ["C", "4e", 0.0768, 0.0195, 0.0638], ["C", "4e", 0.1056, 0.5135, 0.3094], ["H", "4e", 0.1015, 0.5438, 0.0916], ["H", "4e", 0.1215, 0.7139, 0.2067], ["H", "4e", 0.1476, 0.1014, 0.0462], ["H", "4e", 0.1533, 0.2035, 0.4017], ["H", "4e", 0.1598, 0.0694, 0.7874], ["H", "4e", 0.2, 0.199, 0.2334], ["H", "4e", 0.2356, 0.0239, 0.3387], ["H", "4e", 0.2659, 0.5285, 0.5802], ["H", "4e", 0.3041, 0.5549, 0.3287], ["N", "4e", 0.0661, 0.1762, 0.311], ["I", "4e", 0.4448, 0.7035, 0.9165]], "relaxed_in": "r²SCAN+rVV10", "starting_structure": "a measured one from the Crystallography Open Database"}, "values": {"refractive_index_at_long_wavelengths": 1.71, "electronic_permittivity": 2.93, "refractive_index_at_589_nm": 1.74, "refractive_index_at_589_nm_by_polarisation": {"along b": 1.72, "at 39° from a": 1.74, "at 40° from c": 1.76}, "birefringence_at_long_wavelengths": 0.035, "birefringence_at_589_nm": 0.04, "abbe_number": 34, "onset_of_direct_absorption_at_1_per_μm_eV": 5.58, "onset_above_band_gap_eV": 0.06, "onset_of_direct_absorption_at_10_per_μm_eV": 5.79, "direct_absorption_at_589_nm_per_μm": 0, "efficiency_of_an_ideal_solar_cell_0.5_μm_thick_by_direct_absorption_percent": 0.0}, "ground_state": {"method": "r²SCAN+rVV10", "program": "dft", "energy_above_hull_meV_per_atom": 54, "magnetic_order": "none"}, "notes_on_the_results": {"notes": ["Every transition is moved up by 0.65 eV, which makes the least direct gap 5.52 eV, as in HSE06. That is also its band gap.", "The transition across r²SCAN+rVV10's least direct gap, at Γ, is forbidden or nearly so: its Kane energy 2|p|²/m is under 0.01 eV. The first transition at that point whose mean Kane energy is 1 eV or more lies 0.04 eV higher.", "Some polarisation reaches 1 per μm at 5.55 eV, and at 5.79 eV all of them do, a spread of 0.24 eV. The first polarisation lies at 11° from a and the last along b, 90° apart.", "Up to 13 eV, the mean ε₂, smoothed by 0.1 eV, has peaks of 3.8 at 7.4 eV and 3.8 at 8.2 eV.", "Spin–orbit coupling, which is left out, narrows the least direct gap by 0.25 eV, and may move the onsets by as much."]}, "run_times": {"this_property": ["HSE06 single point with band energies (56 atoms, 8 k-points, bands at 4 k-points): 41 s on 16 vCPUs (Intel Xeon).", "r²SCAN+rVV10 single point with independent-particle optics (56 atoms, 36 k-points, 18-point k-mesh for the optics, 225 bands, k·p interpolation between the k-points): 81 s on 16 vCPUs (Intel Xeon).", "r²SCAN+rVV10 single point with independent-particle optics (56 atoms, 36 k-points, 1 k-point for the optics, 93 empty bands): 30 s on 16 vCPUs (Intel Xeon).", "Together these used 41 vCPU-minutes."]}}